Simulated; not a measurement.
{"formula": "C9H20Cl4N4O2Si", "space_group": "P2_1", "property": "Bader charges", "method": {"name": "r²SCAN+rVV10, with Bader's analysis of the density", "program": "our DFT code", "known_error": "In our tests on over 100 crystals, our DFT code's and VASP's mean charges of an element differed by 0.01 e in the median, and by about 0.3 e at most, in perchlorates, where our DFT code's match a calculation with all the electrons."}, "notes": ["Sites are numbered by element in the order of the structure's list, and are given only where an element's atoms differ by 0.05 e or more.", "A Bader charge is not an oxidation state: in a salt it's usually smaller, and in an alloy it also counts how the atoms share the space.", "Our own script averages the atoms' charges, and gives any maximum of the density on a bond between two like atoms of a non-metal or metalloid to those atoms.", "The remaining notes are on the crystal's structure and ground state.", "In a crystal of molecules, the gap in r²SCAN+rVV10 was typically 35 to 45% narrower than by G₀W₀ in our tests."], "caution": "The crystal's structure or ground state is in some doubt; see the notes after the results.", "values": {"mean_charges_e": {"N": -0.85, "H": 0.09, "Si": 3.08, "C": 0.31, "O": -1.39, "Cl": -0.34}, "charges_of_unlike_sites_e": {"N1": -0.86, "N2": -0.88, "N3": -0.75, "N4": -0.91, "H1": 0.09, "H2": 0.06, "H3": 0.07, "H4": 0.12, "H5": 0.1, "H6": 0.12, "H7": 0.07, "H8": 0.14, "H9": 0.1, "H10": 0.04, "H11": 0.05, "H12": 0.06, "H13": 0.1, "H14": 0.03, "H15": 0.08, "H16": 0.07, "H17": 0.12, "H18": 0.04, "H19": 0.22, "H20": 0.03, "C1": 0.26, "C2": 0.25, "C3": 1.37, "C4": -0.5, "C5": 1.4, "C6": 0.19, "C7": 0.28, "C8": -0.84, "C9": 0.33, "Cl1": -0.18, "Cl2": -0.19, "Cl3": -0.2, "Cl4": -0.78}, "mean_basin_volumes_Å3": {"N": 11.8, "H": 6.0, "Si": 3.7, "C": 9.2, "O": 14.9, "Cl": 31.1}}, "structure": {"cell": {"a": 6.032, "b": 21.054, "c": 6.543, "beta": 99.34}, "sites": [["N", "2a", 0.0093, 0, 0.2825], ["N", "2a", 0.0363, 0.2321, 0.4331], ["N", "2a", 0.1226, 0.4872, 0.5534], ["N", "2a", 0.0937, 0.2947, 0.3614], ["H", "2a", -0.06, 0.3552, 0.1221], ["H", "2a", 0.146, 0.775, 0.9028], ["H", "2a", 0.0782, 0.5832, 0.4712], ["H", "2a", 0.1048, 0.9259, 0.6205], ["H", "2a", 0.1226, 0.0295, 0.6674], ["H", "2a", 0.0898, 0.6988, 0.3149], ["H", "2a", 0.1582, 0.5319, 0.2746], ["H", "2a", 0.115, 0.9629, 0.033], ["H", "2a", 0.1745, 0.4222, 0.3263], ["H", "2a", 0.2443, 0.8246, 0.7151], ["H", "2a", 0.2467, 0.2567, 0.1206], ["H", "2a", 0.3922, 0.5443, 0.6859], ["H", "2a", 0.4108, 0.4642, 0.773], ["H", "2a", 0.4624, 0.2821, 0.7317], ["H", "2a", 0.3436, 0.3338, 0.2105], ["H", "2a", 0.4932, 0.3552, 0.8692], ["H", "2a", 0.4621, 0.4838, 0.5152], ["H", "2a", 0.4258, 0.2646, 0.3629], ["H", "2a", 0.4591, 0.5594, 0.0731], ["H", "2a", 0.5401, 0.3516, 0.6101], ["Si", "2a", 0.1359, 0.3534, 0.6304], ["C", "2a", 0.1028, 0.8139, 0.7935], ["C", "2a", 0.0536, 0.5373, 0.3946], ["C", "2a", 0.032, 0.7395, 0.3935], ["C", "2a", 0.0725, 0.4234, 0.4503], ["C", "2a", 0.0176, 0.9534, 0.1569], ["C", "2a", 0.367, 0.495, 0.6388], ["C", "2a", 0.291, 0.287, 0.2567], ["C", "2a", 0.4351, 0.3334, 0.7183], ["C", "2a", 0.5031, 0.6097, 0.0703], ["O", "2a", 0.0706, 0.3968, 0.8433], ["O", "2a", 0.0375, 0.7949, 0.2988], ["Cl", "2a", 0.241, 0.1154, 0.0273], ["Cl", "2a", 0.2892, 0.6522, 0.9077], ["Cl", "2a", 0.4647, 0.1379, 0.6705], ["Cl", "2a", 0.471, 0.9518, 0.8331]], "relaxed_in": "r²SCAN+rVV10", "starting_structure": "a measured one from the Crystallography Open Database"}, "ground_state": {"method": "r²SCAN+rVV10", "program": "our DFT code", "energy_above_hull_meV_per_atom": 410, "magnetic_order": "none"}, "notes_on_the_results": {"notes": ["The remaining notes are on the crystal's structure and ground state.", "The crystal's relaxation moved far from the starting structure.", "Its volume ends 7% smaller than in the measured structure from which it began. The calculation leaves out thermal and zero-point expansion."]}, "run_times": {"this_property": ["Our DFT code, r²SCAN+rVV10 single point with Bader charges (80 atoms, 48 k-points): 87 s on 16 vCPUs (Intel Xeon)."]}}